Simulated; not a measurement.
{"formula": "YGaO3", "space_group": "Pnma", "property": "band gap under pressure", "method": {"name": "r²SCAN, from cells of slightly less and more volume with the shape and atoms relaxed, at 0 K", "program": "dft", "known_error": "In our tests of r²SCAN on nine mostly stiff crystals without moments, the gap's dE/d ln V was on average 1.0 eV from the measured one and its dE/dP 7 meV per GPa, though a soft crystal's error per GPa can be many times that."}, "notes": ["The remaining notes are on the crystal's structure and ground state.", "The gap in r²SCAN is typically 20 to 30% too narrow, by our tests."], "values": {"gap_slope_with_pressure_meV_per_GPa": 59.7, "gap_slope_with_log_volume_eV": -12.0, "least_direct_gap_slope_with_log_volume_eV": -12.0, "hydrostatic_bulk_modulus_GPa": 201}, "structure": {"cell": {"a": 5.535, "b": 7.547, "c": 5.256}, "sites": [["Y", "4c", 0.0671, 0.25, 0.4821], ["Ga", "4a", 0, 0, 0], ["O", "4c", 0.4651, 0.25, 0.6057], ["O", "8d", 0.197, 0.5543, 0.6952]], "relaxed_in": "r²SCAN", "starting_structure": "a calculated one from the Materials Cloud three-dimensional crystals database, as copied in the data set Massive Atomic Diversity"}, "ground_state": {"method": "r²SCAN", "program": "dft", "energy_above_hull_meV_per_atom": 31, "band_gap_eV": 4.81, "magnetic_order": "none"}, "notes_on_the_results": {"notes": ["With 2% less and more volume (steps of 0.02 in ln V), and the shape and atoms relaxed, the pressure changes by +4.19 and −3.83 GPa, which is a bulk modulus of 201 GPa. Each 1% of volume changes a by 0.31%, b by 0.36% and c by 0.33%.", "The r²SCAN gap changes by +243 meV when squeezed and by −236 meV when stretched, so dE/d ln V is −11.98 eV and dE/dP is 59.7 meV per GPa.", "The gap stays direct, so the least direct gap has nearly the same slope."]}, "run_times": {"this_property": ["r²SCAN relaxation in a fixed cell, 8 runs (20 atoms, 200 k-points): from 9 s (2 steps) to 62 s (5 steps) on 16 vCPUs, summing to 3.5 min.", "r²SCAN single point with band energies (20 atoms, 54 k-points, bands at 42 k-points): 14 s on 4 vCPUs (AMD EPYC).", "r²SCAN single point with band energies, 2 runs (20 atoms, 54 k-points, bands at 54 k-points): 9 to 12 s each on 16 vCPUs (AMD EPYC).", "Together these used 62 vCPU-minutes."]}}